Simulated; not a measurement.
{"formula": "VMoO5", "space_group": "P4/n", "property": "surface energy and band edges", "of": {"face": "(1 0 1)", "termination": "half a plane of O, with O at 0.80 Å, half a plane of O at 1.51 Å and Mo at 1.61 Å beneath it as cut"}, "method": {"name": "r²SCAN+rVV10 on a slab, with HSE06 for the band edges that are marked so", "program": "dft", "known_error": "Magnets with a gap are untested, and on ten faces of other crystals ionisation energies were on average 0.8 eV too low in r²SCAN and 0.4 eV off in HSE06, and up to 1.7 and 1.1 too low."}, "notes": ["The slab was started in the crystal's magnetic order, and no other was tried at the face.", "The band edges are the crystal's own, and leave out the face's states in the gap.", "The moments are sizes, for each element's outermost atoms, however deep those lie. Each is within a sphere whose radius is about 0.4 of its atom's shortest bond, so a change in that bond at the face changes the value by that alone.", "The cut isn't flat, but goes round some atoms.", "The cut breaks 3.9 V–O (1.95 Å) bonds per nm², for the two new faces together.", "The slab's atoms weren't shaken in DFT, so any distortion that orders the orbitals at the face may have been missed. In our tests with a U on six faces whose ions have a choice of orbitals, shaking lowered two surface energies, by 12 and 23%.", "The slab is bare and stoichiometric. A learned potential (PET-OMat) chose its cut and starting positions, from which r²SCAN+rVV10 relaxed it, with its middle held. A reconstruction may have been missed.", "The remaining notes are on the crystal's structure and ground state.", "Without a U, the gap in r²SCAN+rVV10 of a compound with moments on an open d shell can be several times too narrow.", "r²SCAN+rVV10 can choose the wrong magnetic order, or give one to a crystal that really has none."], "caution": "The crystal's structure or ground state is in some doubt; see the notes after the results.", "values": {"surface_energy_J_per_m2": 0.65, "ionisation_energy_eV": 6.82, "electron_affinity_eV": 5.59, "ionisation_energy_hse06_eV": 8.31, "electron_affinity_hse06_eV": 5.25, "gap_at_face_eV": 0.98, "filled_surface_states_above_valence_top_eV": 0.25, "tensile_surface_stress_averaged_over_directions_N_per_m": 0.7, "outer_atoms_move_out_from_slab_middle_A": {"O": 0.32}, "moment_within_spheres_of_topmost_atoms_μB": {"V": 0.59}, "their_moment_within_spheres_in_the_crystal_μB": {"V": 0.62}}, "structure": {"origin_choice": 2, "cell": {"a": 6.546, "c": 4.161}, "sites": [["V", "2c", 0.25, 0.25, 0.3438], ["Mo", "2a", 0.25, 0.75, 0], ["O", "2c", 0.25, 0.25, 0.7289], ["O", "8g", 0.0355, 0.6964, 0.7569]], "relaxed_in": "r²SCAN+rVV10", "starting_structure": "a measured one from the Crystallography Open Database", "slab": {"atoms": 70, "thickness_A": 17.6, "surface_cell": {"a": 6.55, "b": 7.76, "gamma": 90.0}}}, "ground_state": {"method": "r²SCAN+rVV10", "program": "dft", "energy_above_hull_meV_per_atom": 4, "magnetic_order": "antiferromagnetic"}, "notes_on_the_results": {"notes": ["In r²SCAN+U+rVV10 (U = 1 eV on V and 2.7 eV on Mo) the crystal has a gap of 1.81 eV. Here it's relaxed and cut without the U, since our slabs can't be started from the orbitals that it fills with one. The slab's d or f electrons may still have settled in other orbitals than the crystal's, which isn't checked directly.", "The remaining notes are on the crystal's structure and ground state.", "Learned potentials relaxed some other structures of this formula and put them higher, and DFT didn't calculate them, so one may still be lower."]}, "run_times": {"this_property": ["The learned potential PET-OMat, first guess at the structure, which DFT may not use (14 atoms): 12 s on 4 vCPUs (AMD EPYC).", "The learned potential PET-OMat, screening and relaxations of candidate slabs, 4 runs: from 2.5 min (at most 96 atoms, 1 face) to 7.8 min (at most 96 atoms, 12 faces) on 16 vCPUs (AMD EPYC), summing to 17 min.", "r²SCAN+rVV10 relaxation in a fixed cell, 7 runs (spin-polarised, cell with vacuum): from 2.1 min (42 atoms, 9 k-points, 6 steps) to 18 min (70 atoms, 6 k-points, 10 steps) on 16 vCPUs, summing to 82 min.", "r²SCAN+rVV10 single point, 10 runs (spin-polarised, cell with vacuum): from 29 s (42 atoms, 4 k-points) to 9.2 min (70 atoms, 8 k-points) on 16 vCPUs, summing to 36 min.", "r²SCAN+rVV10 single point, 3 runs (14 atoms, spin-polarised): from 48 s (96 k-points) to 58 s (84 k-points) on 4 vCPUs (AMD EPYC), summing to 2.7 min.", "r²SCAN+rVV10 single point with band energies, 3 runs (spin-polarised, cell with vacuum): from 5.0 min (70 atoms, 16 k-points, bands at 11 k-points) to 17 min (98 atoms, 8 k-points, bands at 17 k-points) on 16 vCPUs (AMD EPYC), summing to 29 min.", "r²SCAN+rVV10 single point with band energies (14 atoms, 54 k-points, bands at 1 k-point, spin-polarised): 18 s on 4 vCPUs (AMD EPYC).", "HSE06 single point with band energies (14 atoms, 54 k-points, bands at 2 k-points, spin-polarised): 57 s on 16 vCPUs (AMD EPYC).", "HSE06 single point, 2 runs (42 atoms, 4 k-points, spin-polarised, cell with vacuum): 17 to 20 min each on 16 vCPUs.", "HSE06 single point (70 atoms, 4 k-points, spin-polarised, cell with vacuum): 77 min on 32 vCPUs (Intel Xeon).", "Together these used 95 vCPU-hours.", "These runs were for 4 cuts of its faces together."]}}